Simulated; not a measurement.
{"formula": "MnRu", "space_group": "Pnma", "property": "altermagnetism and spin splitting", "method": {"name": "r²SCAN", "program": "dft", "known_error": "Its classing of a given order agreed with a second analysis for all 137 antiferromagnets in our tests, so it is as sure as the calculated order and structure."}, "notes": ["In the calculated order, spins are opposed in all of the Mn–Mn pairs at 2.68 Å and in none at 3.74 Å. The real crystal's pattern can be another.", "The remaining notes are on the crystal's structure and ground state.", "r²SCAN can give a metal moments that are too large, or that the real one lacks, and can choose the wrong order.", "r²SCAN's large moments on Mn made several metals' volumes over 5% too large in our tests."], "values": {"is_altermagnet": false, "largest_spin_moment_within_a_sphere_μB": 3.45, "best_other_order_less_best_altermagnet_meV_per_magnetic_atom": -103}, "structure": {"cell": {"a": 4.689, "b": 4.321, "c": 5.315}, "sites": [["Mn", "4c", 0.0894, 0.25, 0.1279], ["Ru", "4c", 0.0813, 0.25, 0.622]], "relaxed_in": "r²SCAN", "starting_structure": "a calculated one from the Alexandria database"}, "ground_state": {"method": "r²SCAN", "program": "dft", "energy_above_hull_meV_per_atom": 49, "magnetic_order": "antiferromagnetic"}, "notes_on_the_results": {"notes": ["It isn't an altermagnet, since an inversion takes one spin's atoms to the other's, which makes the two spins' bands the same at every k-point. Of the orders that were searched, the best altermagnet lies 103 meV per Mn higher. That compares the best order of each sort on the structure and k-points of the search's rougher runs, and so leaves out what each gains by relaxing.", "The remaining notes are on the crystal's structure and ground state.", "The crystal lies 49 meV per atom above another structure of this formula, one built by analogy in space group Pm-3m."]}}